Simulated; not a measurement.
{"formula": "NbNiRuRh", "space_group": "Pmmm", "property": "orbital make-up of the electronic states", "method": {"name": "r²SCAN, with Löwdin's projections of the states", "program": "our DFT code", "known_error": "In our tests on 61 crystals, our DFT code and VASP agreed within 0.05 eV on a centre and 1 point on a share nine times in ten, but another choice of orbitals often changes a share by 10 to 60% of itself, and typically moves a centre by 0.1 eV, or by 0.3 for an early metal's d and 0.7 for a metal's p."}, "notes": ["Our DFT code projects the states on free atoms' orbitals, made orthogonal by Löwdin's method, and our own script averages over energy, so counts and shares are approximate.", "A shell's centre is the mean energy of the middle 80% of its filled states, over all its element's atoms, and its marks are the means around their 10% and 90% points. Its count includes its share of the bonds, so a formally empty shell has one too.", "Energies are from the Fermi level, and states are counted down to −12 eV, or −17 for Nb 4d. A shell may have gaps between its marks, so its centre is a mean and needn't be a level. Weight in a distant band can pull a mark far out, and the centre too.", "Densities of states are of both spins, and are converged to about 5%, except beside narrow peaks and in dips. Those at the Fermi level are averaged over about 0.1 eV, so beside a steep edge they take in its tail.", "The rest of the states lies in shells that aren't named, such as most elements' outer s, or in no orbital, as between the atoms. Most metals' empty p shells aren't projected on, so their neighbours' counts and shares take in part of that weight."], "caution": "The crystal's structure or ground state is in some doubt; see the notes after the results.", "values": {"filled_shells": {"Nb 4d": {"electrons_per_atom": 4.1, "centre_eV": -3.24, "lower_mark_eV": -5.3, "upper_mark_eV": -0.9}, "Ni 3d": {"electrons_per_atom": 8.7, "centre_eV": -2.08, "lower_mark_eV": -4.0, "upper_mark_eV": -0.9}, "Ru 4d": {"electrons_per_atom": 7.3, "centre_eV": -2.71, "lower_mark_eV": -4.9, "upper_mark_eV": -0.6}, "Rh 4d": {"electrons_per_atom": 8.2, "centre_eV": -3.2, "lower_mark_eV": -5.0, "upper_mark_eV": -1.0}}, "states_at_the_fermi_level_per_eV_per_atom": 0.76, "mean_states_per_eV_per_atom_in_ranges_from_the_fermi_level": {"−1.5 to 0 eV": 1.19, "−0.3 to 0 eV": 0.82, "0 to 0.3 eV": 0.8, "0 to 1.5 eV": 0.6}, "shares_at_the_fermi_level_percent": {"Ru 4d": 32, "Rh 4d": 26, "Ni 3d": 23, "Nb 4d": 10, "the rest": 8}, "states_at_the_fermi_level_per_eV_per_atom_of_its_element": {"Nb 4d": 0.3, "Ni 3d": 0.71, "Ru 4d": 0.99, "Rh 4d": 0.8}}, "structure": {"cell": {"a": 3.678, "b": 3.819, "c": 3.904}, "sites": [["Nb", "1a", 0, 0, 0], ["Ni", "1g", 0, 0.5, 0.5], ["Ru", "1f", 0.5, 0.5, 0], ["Rh", "1d", 0.5, 0, 0.5]], "relaxed_in": "r²SCAN", "starting_structure": "a calculated one from the Alexandria database"}, "ground_state": {"method": "r²SCAN", "program": "our DFT code", "energy_above_hull_meV_per_atom": 14, "magnetic_order": "ferromagnetic", "kind_of_order_is_decided_in_this_method": false}, "notes_on_the_results": {"notes": ["Within 1.5 eV of the Fermi level the density of states, per eV and atom and averaged over about 0.1 eV, is highest (1.87) at the lower end of that range. Within 1.5 eV of the Fermi level it is lowest (0.24) at +0.75 eV.", "The remaining notes are on the crystal's structure and ground state.", "The magnetic order is undecided, since the lowest states are too close to rank with confidence. DFT often gives a metal weak moments that the real one lacks, so this one's may not be real."]}, "run_times": {"this_property": ["Our DFT code, r²SCAN single point with density of states (4 atoms, 810 k-points, 5,202-point k-mesh for the density of states, spin-polarised): 37 s on 16 vCPUs (AMD EPYC)."]}}